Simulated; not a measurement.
{"formula": "Eu3OsO7", "space_group": "Cmcm", "property": "orbital make-up of the electronic states", "method": {"name": "r²SCAN, with Löwdin's projections of the states", "program": "our DFT code", "known_error": "In our tests on 61 crystals, our DFT code and VASP agreed within 0.05 eV on a centre and 1 point on a share nine times in ten, but another choice of orbitals often changes a share by 10 to 60% of itself, and typically moves a centre by 0.1 eV, or by 0.3 for an early metal's d and 0.7 for a metal's p."}, "notes": ["Our DFT code projects the states on free atoms' orbitals, made orthogonal by Löwdin's method, and our own script averages over energy, so counts and shares are approximate.", "A shell's centre is the mean energy of the middle 80% of its filled states, over all its element's atoms, and its marks are the means around their 10% and 90% points. Its count includes its share of the bonds, so a formally empty shell has one too.", "What a shell has below the lowest energy that is counted, as in the 2s bands of N, O and F, is left out, so its count can be short.", "Energies are from the Fermi level, and states are counted down to −12 eV. A shell may have gaps between its marks, so its centre is a mean and needn't be a level. Weight in a distant band can pull a mark far out, and the centre too.", "Densities of states are of both spins, and are converged to about 5%, except beside narrow peaks and in dips. Those at the Fermi level are averaged over about 0.1 eV, so beside a steep edge they take in its tail.", "The rest of the states lies in shells that aren't named, such as most elements' outer s, or in no orbital, as between the atoms. Most metals' empty p shells aren't projected on, so their neighbours' counts and shares take in part of that weight.", "The d shell of Eu is wide enough to take in part of the neighbours' states, so its weight in the filled states and at the Fermi level can be too high.", "These states are calculated without spin–orbit coupling, which would split Eu 4f and Os 5d.", "The remaining notes are on the crystal's structure and ground state.", "r²SCAN can make the volume of a compound of divalent Eu 5% too small. It also binds trivalent Eu too weakly, by about 0.6 eV for each Eu atom beyond its usual error, in our test against measurement.", "The magnetic orders were compared without spin–orbit coupling, which is strong on Os, and can change which is lowest.", "r²SCAN can give a metal moments that are too large, or that the real one lacks, and can choose the wrong order."], "caution": "The crystal's structure or ground state is in some doubt; see the notes after the results.", "structure": {"cell": {"a": 10.776, "b": 7.33, "c": 7.495}, "sites": [["Eu", "4a", 0, 0, 0], ["Eu", "8g", 0.2288, 0.2971, 0.25], ["Os", "4b", 0, 0.5, 0], ["O", "4c", 0, 0.4285, 0.25], ["O", "8g", 0.1318, 0.0263, 0.25], ["O", "16h", 0.1252, 0.3122, 0.5359]], "relaxed_in": "r²SCAN", "starting_structure": "a calculated one from the Materials Project"}, "values": {"filled_shells": {"Eu 5d": {"electrons_per_atom": 1.1, "centre_eV": -3.71, "lower_mark_eV": -5.9, "upper_mark_eV": -1.9}, "Eu 4f": {"electrons_per_atom": 6.3, "centre_eV": -1.25, "lower_mark_eV": -2.3, "upper_mark_eV": -0.7}, "Os 5d": {"electrons_per_atom": 5.2, "centre_eV": -4.71, "lower_mark_eV": -7.1, "upper_mark_eV": -0.3}, "O 2p": {"electrons_per_atom": 4.8, "centre_eV": -3.43, "lower_mark_eV": -6.1, "upper_mark_eV": -1.7}}, "states_at_the_fermi_level_per_eV_per_atom": null, "mean_states_per_eV_per_atom_in_ranges_from_the_fermi_level": {"−1.5 to 0 eV": 0.98, "−0.3 to 0 eV": 0.37, "0 to 0.3 eV": 0.79, "0 to 1.5 eV": 0.31}, "shares_at_the_fermi_level_percent": {"Eu 4f": 72, "O 2p": 16, "Os 5d": 8, "Eu 5d": 2, "the rest": 2}, "states_at_the_fermi_level_per_eV_per_atom_of_its_element": null}, "ground_state": {"method": "r²SCAN", "program": "our DFT code", "energy_above_hull_meV_per_atom": 0, "magnetic_order": "ferrimagnetic", "kind_of_order_is_decided_in_this_method": false}, "notes_on_the_results": {"notes": ["No value is given for the states at the Fermi level, since the states vary too steeply with energy there for an average to describe them.", "Within 1.5 eV of the Fermi level the density of states, per eV and atom and averaged over about 0.1 eV, is highest (2.66) at −0.95 eV. It stays above half of that from −1.13 to −0.83 eV. Unaveraged, it is under 0.002, as in a gap or a very light band, from about +0.41 to +0.81 eV.", "The remaining notes are on the crystal's structure and ground state.", "Its Eu has a moment of about 6 μB, which marks it as trivalent, or nearly so. The real trivalent ion has no moment in its ground state, since its orbital moment, which is left out here, cancels its spin. r²SCAN also puts its one empty majority-spin 4f level at or just above the Fermi level, which closes any real gap or makes it far too narrow.", "The magnetic order is undecided, since the lowest states are too close to rank with confidence.", "In its magnetic order, a distortion shifts atoms by up to 0.02 Å, which is averaged out in the structure that is given.", "r²SCAN puts europium's filled 4f states too high, which often closes a gap, and then makes its magnetic order unreliable. In that functional the crystal's electrons nearly fill whole bands, so the real one may well be a semiconductor."]}, "run_times": {"this_property": ["Our DFT code, r²SCAN single point with density of states (22 atoms, 180 k-points, 1,089-point k-mesh for the density of states, spin-polarised): 4.6 min on 16 vCPUs (AMD EPYC)."]}}